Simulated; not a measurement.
{"formula": "AgCu2SbS4", "space_group": "I-42m", "property": "surface energy and work function", "of": {"face": "(0 0 1)", "termination": "half a plane of Cu, with 2 S at 1.18 Å beneath it as cut"}, "method": {"name": "r²SCAN on a slab", "program": "dft", "known_error": "In our r²SCAN tests, work functions were 0.2 eV too low on average and up to 0.7 (37 faces of 16 crystals), and five elements' mean surface energies within 21% of measurement; compounds' are untested."}, "notes": ["The surface stress is rough: in our test on one face of a metal, it went from 0.8 to 1.9 N/m with the mesh and the thickness.", "The cut leaves half of one plane on each side, and a face that ends in a whole plane can have very different values.", "The cut breaks 12.9 Cu–S (2.30 Å) bonds per nm², for the two new faces together.", "The slab is bare and stoichiometric. A learned potential (PET-OMat) chose its cut and starting positions, from which r²SCAN relaxed it. A reconstruction may have been missed, and no other thickness was tried.", "The values leave out spin–orbit coupling.", "The remaining notes are on the crystal's structure and ground state.", "r²SCAN puts Cu's and Ag's filled d levels too high, so such a compound's gap is typically 0.6 to 1.1 eV too narrow, and can close."], "caution": "Some of these results are doubtful; see the notes after them.", "structure": {"cell": {"a": 5.579, "c": 10.71}, "sites": [["Ag", "2a", 0, 0, 0], ["Cu", "4d", 0, 0.5, 0.25], ["Sb", "2b", 0, 0, 0.5], ["S", "8i", 0.2402, 0.2402, 0.3603]], "relaxed_in": "r²SCAN", "starting_structure": "a calculated one from the Alexandria database", "slab": {"atoms": 24, "thickness_A": 16.1, "surface_cell": {"a": 5.58, "b": 5.58, "gamma": 90.0}}}, "values": {"surface_energy_J_per_m2": 0.34, "work_function_eV": null, "tensile_surface_stress_averaged_over_directions_N_per_m": -0.1, "outer_atoms_move_out_from_slab_middle_A": {"Cu": -1.1}}, "ground_state": {"method": "r²SCAN", "program": "dft", "energy_above_hull_meV_per_atom": 18, "magnetic_order": "none"}, "notes_on_the_results": {"notes": ["The crystal has next to no gap, but the slab has one of 0.57 eV, and its Fermi level is taken at the middle of that. So its levels are unreliable, and aren't given as values.", "Relaxing moves Cu atoms by up to 1.1 Å, so the values are of a face that has rearranged, and may no longer end as it was cut.", "The atoms of so soft a crystal can stay where the learned potential left them, with forces under the limit, so the outer atoms' moves are unsure."]}, "run_times": {"this_property": ["The learned potential PET-OMat, first guess at the structure, which DFT may not use (8 atoms): 8 s on 4 vCPUs (Intel Xeon).", "The learned potential PET-OMat, screening and relaxations of candidate slabs, 3 runs (at most 112 atoms): from 55 s (1 face) to 3.9 min (13 faces) on 16 vCPUs (Intel Xeon), summing to 5.8 min.", "r²SCAN relaxation in a fixed cell, 2 runs (48 atoms, 21 k-points, cell with vacuum, 5 steps): 71 to 85 s each on 16 vCPUs (AMD EPYC).", "r²SCAN relaxation in a fixed cell (24 atoms, 49 k-points, cell with vacuum, 4 steps): 52 s on 4 vCPUs (AMD EPYC 9R45).", "r²SCAN single point, 5 runs: from 88 s (8 atoms, 1,300 k-points) to 5.1 min (16 atoms, 700 k-points) on 4 vCPUs, summing to 15 min.", "r²SCAN single point (48 atoms, 50 k-points, cell with vacuum): 2.1 min on 16 vCPUs (AMD EPYC).", "r²SCAN single point with band energies (24 atoms, 100 k-points, bands at 28 k-points, cell with vacuum): 50 s on 16 vCPUs (Intel Xeon).", "r²SCAN single point with band energies (48 atoms, 50 k-points, bands at 18 k-points, cell with vacuum): 2.4 min on 16 vCPUs (AMD EPYC).", "Together these used 4.7 vCPU-hours.", "These runs were for 3 cuts of its faces together."]}}